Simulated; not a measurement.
{"material": "amorphous SiO₂/largely crystalline HfO₂ with an oxide layer of 75% Zr and 25% Ce", "family": "dipole layers between amorphous silica and largely crystalline hafnia", "design": {"dopant": "Ce", "codopant": "Zr", "share": 75}, "added_cations_1e14_per_cm2": {"Ce": 1.81, "Zr": 5.44}, "method": "Learned potentials made this structure. NEP89 quenched the two films, and PET-MAD relaxed them, and then, with every mass set to 25 u, melted the middle of the stack at 5000 K, held it at 3200 K for 4.5 ps, cooled it to 1400 K in 9 ps and then to 100 K, and relaxed it. r²SCAN at 500 eV (PAW, Γ point, dipole correction) then relaxed it for up to 12 steps, towards 0.12 eV/Å. Atoms tagged 0 stayed where the potentials put them, and those tagged 2 moved as one body. The undoped stacks' and crystalline oxides' values were calculated beforehand in the DFT code, with the same PAW files. A threshold shift is the vacuum step of a blank, which is the same stack with a layer of HfO₂, less this stack's.", "check_against_measurements": "This method missed its check: for six elements, differences between mean shifts were 0.32 V off, where 0.25 was allowed and predicting no change gives 0.44. That supports a large change's direction, and not its size. The other quantities are unchecked. No measured shift was compared for Ce. No measured shift was compared for Zr.", "limits": "There is no silicon channel, gate metal or fixed charge, and the layer was put at the interface by hand. The potentials have no explicit long-range electrostatics. PET-MAD's energies favour large dipoles more than r²SCAN's do, so it probably exaggerates differences between layers. The slab's free faces can set its gap. The melt's height is fixed by an assumed volume for each oxide, which the added thickness mostly repeats.", "note": "This is one small glass. Its step scatters from glass to glass by 0.6 to 1.2 V, depending on the layer, so only the mean of many is a prediction. A state's shares are as the DFT code divides it among the atoms, and another division would give other shares.", "zero_of_the_shifts": "The blank only adds HfO₂ to HfO₂, which should shift nothing, yet its vacuum step lies 0.26 ± 0.05 V from that of the stack with no layer, for an unknown cause. So the zero of these shifts is unsure by about that much, and those from the blank were mostly more negative than the measured ones.", "threshold_shift_of_all_cells_V": {"mean": -0.289, "standard_error": 0.06, "cells": 124, "mean_from_the_stack_with_no_layer": -0.02}, "r2SCAN": {"vacuum_step_hafnia_less_silica_eV": -0.872, "slab_gap_eV": 1.492, "highest_filled_state_shares": {"O": 0.96, "Si": 0.0, "Hf": 0.04, "Ce": 0.0, "Zr": 0.0}, "lowest_empty_state_shares": {"O": 0.04, "Si": 0.0, "Hf": 0.0, "Ce": 0.96, "Zr": 0.0}, "threshold_shift_V": -0.543, "largest_force_left_eV_per_angstrom": 0.073, "dopants": {"Ce": {"effective_coordination_number": 5.18, "oxygen_bond_angstrom": 2.251, "share_of_its_oxygens_on_Si": 0.3, "share_of_its_oxygens_on_Hf": 0.5}, "Zr": {"effective_coordination_number": 4.84, "oxygen_bond_angstrom": 2.054, "share_of_its_oxygens_on_Si": 0.36, "share_of_its_oxygens_on_Hf": 0.44}}, "Si_O_Si_bridges": 40, "oxygens_on_one_Si": 16, "O_O_bonds": 0}, "structure_from_the_learned_potentials": {"cell_angstrom": [10.5, 10.5, 29.0], "elements": "O O O O O Si Si O Si Si Si O Si Si O O O Si O Si Si O O Si Si Si O O O O O Si O O O O O O O O Si O O O Si O O O O O O O O Si O O O Si Si O Si Si Si O Si O Si O O O O O Hf O O O Hf O Hf O O O O O O O Hf O O O Hf Hf O O O O Hf O O O O O O Hf Hf O Hf O Hf O O Hf O O Hf Hf O O Hf O Hf O Hf O Hf O Hf O O Hf O Hf O O Hf O O O O O O O Hf Hf O Ce Zr Zr O O O O Zr Zr Zr Zr Ce O O O O O O O O O O O", "tags": "101011000000111100101101001100010011001110100001010111001011010010110110211222221212112212212221212111111112222111222112211211122212121221211211111111111111111111111111", "positions_angstrom": [[2.036, 10.329, 10.592], [6.463, 9.793, 5.103], [6.746, 8.987, 9.705], [7.145, 3.904, 5.484], [4.28, 6.098, 11.541], [9.334, 0.799, 8.86], [5.062, 9.721, 5.941], [4.737, 3.018, 6.027], [2.286, 0.317, 6.021], [1.471, 7.931, 7.29], [6.609, 5.971, 8.376], [3.157, 4.156, 7.757], [2.742, 5.444, 11.621], [9.246, 3.333, 15.006], [1.301, 8.263, 8.907], [6.584, 5.212, 12.337], [5.326, 6.929, 8.002], [5.747, 4.28, 6.219], [9.142, 6.797, 12.08], [3.699, 2.698, 7.217], [0.88, 9.292, 10.109], [5.403, 4.207, 14.48], [3.79, 0.089, 5.385], [6.202, 3.915, 15.879], [8.681, 3.822, 6.052], [6.807, 9.943, 8.37], [0.414, 8.484, 11.429], [6.271, 7.886, 12.828], [4.597, 8.189, 5.831], [6.177, 4.528, 7.77], [0.676, 4.201, 8.396], [4.174, 2.484, 9.952], [8.748, 3.639, 7.672], [8.982, 10.395, 5.164], [9.624, 7.519, 17.764], [6.603, 5.938, 10.001], [1.889, 9.407, 6.732], [8.011, 6.479, 7.656], [9.813, 2.163, 9.571], [7.695, 0.752, 8.827], [2.145, 4.197, 9.028], [4.516, 2.015, 8.436], [3.029, 4.054, 12.359], [9.978, 0.842, 7.38], [9.97, 1.032, 5.764], [5.452, 10.163, 7.48], [8.366, 7.775, 5.341], [2.581, 2.885, 9.887], [2.732, 6.909, 7.037], [9.989, 10.049, 9.661], [0.962, 0.732, 5.157], [9.602, 4.162, 13.66], [3.947, 9.606, 12.305], [0.198, 7.269, 12.473], [9.45, 2.54, 5.405], [2.49, 1.681, 6.894], [3.599, 3.971, 18.125], [7.912, 9.303, 5.682], [8.51, 0.491, 16.003], [4.328, 1.213, 10.896], [9.066, 6.73, 6.396], [5.551, 5.201, 11.056], [4.341, 6.862, 6.692], [4.889, 5.607, 5.787], [3.146, 0.376, 11.691], [9.337, 5.275, 5.714], [9.738, 3.662, 8.956], [2.63, 1.376, 12.852], [0.046, 7.358, 6.726], [2.311, 5.427, 10.046], [9.258, 4.566, 10.192], [7.828, 9.237, 7.316], [9.552, 9.421, 22.357], [1.404, 2.261, 20.244], [6.172, 0.635, 19.109], [0.165, 0.672, 22.078], [6.883, 7.671, 23.448], [5.732, 2.421, 23.887], [4.293, 2.419, 22.368], [2.924, 9.413, 23.83], [9.38, 9.879, 19.67], [0.48, 5.922, 23.893], [2.702, 1.997, 15.676], [5.733, 5.925, 23.887], [1.714, 8.674, 16.993], [8.871, 2.608, 20.048], [6.884, 4.172, 23.453], [2.923, 5.916, 23.841], [9.714, 9.968, 16.257], [0.165, 4.17, 22.081], [9.549, 2.422, 22.36], [2.848, 7.667, 19.83], [2.887, 0.67, 21.882], [5.412, 4.169, 22.071], [2.924, 2.412, 23.846], [1.633, 6.074, 19.704], [9.551, 5.922, 22.356], [3.94, 2.409, 20.23], [0.48, 2.419, 23.897], [9.52, 5.74, 20.24], [4.108, 9.382, 20.169], [4.243, 7.481, 18.298], [5.635, 2.626, 16.618], [5.036, 2.259, 18.504], [7.746, 6.863, 17.288], [2.738, 4.527, 14.943], [0.079, 5.781, 18.42], [5.414, 7.668, 22.062], [4.295, 5.918, 22.367], [2.89, 7.657, 21.882], [8.171, 2.425, 23.825], [5.082, 5.562, 18.605], [7.405, 6.921, 15.303], [4.574, 9.826, 16.439], [1.632, 7.667, 23.467], [1.63, 4.166, 23.473], [8.14, 4.171, 21.868], [6.86, 6.219, 19.131], [7.24, 1.209, 13.388], [8.14, 0.676, 21.868], [6.881, 0.672, 23.451], [6.169, 3.758, 19.194], [2.339, 0.616, 19.805], [8.171, 9.422, 23.818], [2.374, 3.948, 19.869], [7.782, 3.853, 15.504], [8.163, 0.879, 19.449], [2.888, 4.159, 21.889], [0.481, 9.419, 23.894], [4.297, 9.418, 22.359], [10.488, 3.356, 15.974], [1.632, 0.667, 23.469], [1.189, 0.6, 17.956], [0.168, 7.672, 22.073], [8.04, 4.488, 19.714], [5.732, 9.421, 23.881], [8.172, 5.925, 23.82], [6.893, 8.585, 17.812], [8.142, 7.669, 21.866], [8.75, 5.012, 17.868], [0.944, 3.958, 18.415], [5.41, 0.671, 22.066], [0.039, 9.39, 18.027], [5.204, 9.401, 18.305], [8.889, 1.701, 14.781], [4.819, 9.501, 14.191], [7.551, 8.428, 11.474], [1.848, 3.781, 16.512], [7.245, 10.469, 15.116], [1.307, 5.9, 16.724], [5.104, 3.762, 10.452], [7.788, 2.72, 12.246], [8.54, 4.515, 12.033], [5.953, 6.305, 14.177], [2.579, 0.07, 16.467], [3.578, 2.864, 13.9], [2.034, 7.285, 15.241], [1.504, 9.169, 19.687], [7.714, 10.182, 12.22], [4.324, 7.291, 14.702], [8.273, 1.172, 17.463], [5.301, 1.438, 13.715], [1.554, 6.294, 12.34], [4.059, 5.794, 20.293], [0.304, 7.637, 14.034], [2.693, 9.489, 14.728], [5.971, 5.33, 16.71], [3.68, 0.68, 18.238]]}, "structure_after_r2SCAN": {"cell_angstrom": [10.5, 10.5, 29.0], "elements": "O O O O O Si Si O Si Si Si O Si Si O O O Si O Si Si O O Si Si Si O O O O O Si O O O O O O O O Si O O O Si O O O O O O O O Si O O O Si Si O Si Si Si O Si O Si O O O O O Hf O O O Hf O Hf O O O O O O O Hf O O O Hf Hf O O O O Hf O O O O O O Hf Hf O Hf O Hf O O Hf O O Hf Hf O O Hf O Hf O Hf O Hf O Hf O O Hf O Hf O O Hf O O O O O O O Hf Hf O Ce Zr Zr O O O O Zr Zr Zr Zr Ce O O O O O O O O O O O", "tags": "101011000000111100101101001100010011001110100001010111001011010010110110211222221212112212212221212111111112222111222112211211122212121221211211111111111111111111111111", "positions_angstrom": [[1.978, 10.362, 10.452], [6.463, 9.793, 5.103], [6.713, 8.962, 9.674], [7.145, 3.904, 5.484], [4.202, 6.059, 11.58], [9.317, 0.801, 8.852], [5.062, 9.721, 5.941], [4.737, 3.018, 6.027], [2.286, 0.317, 6.021], [1.471, 7.931, 7.29], [6.609, 5.971, 8.376], [3.157, 4.156, 7.757], [2.646, 5.431, 11.596], [8.964, 3.239, 14.929], [1.272, 8.237, 8.895], [6.501, 5.184, 12.325], [5.326, 6.929, 8.002], [5.747, 4.28, 6.219], [9.047, 6.824, 11.958], [3.699, 2.698, 7.217], [0.832, 9.287, 10.062], [5.134, 4.123, 14.325], [3.79, 0.089, 5.385], [5.9, 3.827, 15.743], [8.681, 3.822, 6.052], [6.807, 9.943, 8.37], [0.425, 8.501, 11.41], [6.102, 7.847, 12.798], [4.597, 8.189, 5.831], [6.177, 4.528, 7.77], [0.676, 4.201, 8.396], [4.138, 2.47, 9.942], [8.748, 3.639, 7.672], [8.982, 10.395, 5.164], [9.299, 7.448, 17.637], [6.547, 5.931, 10.007], [1.889, 9.407, 6.732], [8.011, 6.479, 7.656], [9.814, 2.158, 9.568], [7.679, 0.762, 8.818], [2.141, 4.195, 9.014], [4.516, 2.015, 8.436], [2.868, 4.016, 12.292], [9.978, 0.842, 7.38], [9.97, 1.032, 5.764], [5.452, 10.163, 7.48], [8.366, 7.775, 5.341], [2.551, 2.873, 9.859], [2.732, 6.909, 7.037], [9.936, 10.023, 9.629], [0.962, 0.732, 5.157], [9.411, 4.095, 13.624], [3.798, 9.549, 12.203], [0.095, 7.27, 12.394], [9.45, 2.54, 5.405], [2.49, 1.681, 6.894], [3.225, 3.895, 17.965], [7.912, 9.303, 5.682], [8.196, 0.394, 15.865], [4.277, 1.188, 10.872], [9.066, 6.73, 6.396], [5.477, 5.189, 11.05], [4.341, 6.862, 6.692], [4.889, 5.607, 5.787], [3.049, 0.353, 11.6], [9.337, 5.275, 5.714], [9.74, 3.656, 8.949], [2.463, 1.324, 12.746], [0.046, 7.358, 6.726], [2.302, 5.442, 10.006], [9.225, 4.568, 10.162], [7.828, 9.237, 7.316], [9.128, 9.348, 22.197], [0.996, 2.211, 20.1], [5.788, 0.571, 18.967], [-0.259, 0.598, 21.917], [6.46, 7.598, 23.288], [5.308, 2.348, 23.727], [3.869, 2.346, 22.207], [2.5, 9.34, 23.67], [9.008, 9.81, 19.504], [0.056, 5.849, 23.733], [2.411, 1.932, 15.561], [5.309, 5.852, 23.727], [1.417, 8.609, 16.909], [8.467, 2.529, 19.888], [6.46, 4.099, 23.293], [2.499, 5.843, 23.681], [9.404, 9.874, 16.095], [-0.258, 4.097, 21.92], [9.125, 2.349, 22.2], [2.452, 7.604, 19.663], [2.463, 0.597, 21.722], [4.989, 4.096, 21.911], [2.5, 2.339, 23.686], [1.236, 6.012, 19.564], [9.127, 5.849, 22.196], [3.522, 2.332, 20.061], [0.056, 2.346, 23.737], [9.12, 5.649, 20.081], [3.737, 9.279, 20.014], [3.856, 7.396, 18.112], [5.296, 2.551, 16.475], [4.649, 2.179, 18.355], [7.417, 6.82, 17.21], [2.489, 4.471, 14.866], [-0.304, 5.683, 18.288], [4.99, 7.595, 21.902], [3.871, 5.844, 22.206], [2.466, 7.584, 21.721], [7.747, 2.352, 23.665], [4.697, 5.494, 18.438], [7.174, 6.869, 15.226], [4.265, 9.79, 16.329], [1.208, 7.594, 23.306], [1.207, 4.093, 23.313], [7.716, 4.098, 21.708], [6.46, 6.143, 18.997], [7.017, 1.175, 13.24], [7.716, 0.602, 21.708], [6.457, 0.599, 23.29], [5.762, 3.68, 19.05], [1.935, 0.581, 19.663], [7.747, 9.349, 23.658], [1.99, 3.89, 19.725], [7.479, 3.762, 15.363], [7.776, 0.797, 19.311], [2.464, 4.086, 21.729], [0.057, 9.346, 23.734], [3.873, 9.345, 22.199], [10.173, 3.229, 15.929], [1.209, 0.594, 23.308], [0.823, 0.542, 17.79], [-0.256, 7.599, 21.912], [7.632, 4.399, 19.57], [5.309, 9.348, 23.72], [7.748, 5.852, 23.66], [6.542, 8.534, 17.712], [7.718, 7.596, 21.705], [8.366, 4.934, 17.727], [0.58, 3.881, 18.275], [4.987, 0.598, 21.905], [-0.312, 9.324, 17.896], [4.838, 9.323, 18.186], [8.605, 1.617, 14.664], [4.616, 9.453, 14.125], [7.424, 8.351, 11.465], [1.543, 3.712, 16.406], [6.942, 10.387, 14.959], [0.98, 5.812, 16.605], [5.051, 3.754, 10.445], [7.618, 2.694, 12.126], [8.424, 4.461, 11.971], [5.73, 6.241, 14.112], [2.244, 0.01, 16.33], [3.358, 2.809, 13.834], [1.824, 7.205, 15.201], [1.12, 9.115, 19.553], [7.558, 10.126, 12.155], [4.12, 7.248, 14.624], [7.925, 1.066, 17.318], [5.084, 1.367, 13.612], [1.43, 6.263, 12.289], [3.662, 5.717, 20.116], [0.132, 7.599, 13.962], [2.44, 9.396, 14.623], [5.637, 5.254, 16.54], [3.301, 0.597, 18.104]]}, "run_times": ["melt and quench of 2 cells with the learned potential PET-MAD, 64 runs (168 atoms): 2,177 to 7,781 s each on 4 vCPUs (AMD EPYC, Intel Xeon).", "r²SCAN relaxation, 128 runs (168 atoms): 385 to 3,536 s each on 16 vCPUs (AMD EPYC, Intel Xeon).", "HSE06 single point, 4 runs (168 atoms): 550 to 2,776 s each on 16 vCPUs (AMD EPYC, Intel Xeon)."]}